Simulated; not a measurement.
{"formula": "Pd9AuSb2", "space_group": "P4/mmm", "property": "optical response and colour of a metal", "method": {"name": "r²SCAN", "program": "dft", "known_error": "In our tests on 21 metals, its reflectance near 633 nm missed the measured one by 4 percentage points in the median, but by 19 to 28 in copper, TiN and AuAl₂, and in an earlier test by 38 in VN."}, "notes": ["The spectrum is that of independent particles, without local fields or spin–orbit coupling. The free electrons' damping isn't calculated, but taken as 0.1 eV. The transitions between bands are smeared by 0.1 eV, and their lifetimes, which would smooth peaks and dips, are left out.", "A reflectance is a flat surface's at normal incidence, and the colour is that of its mirror reflection in daylight. They and ε are means over polarisations. The film is free-standing and has that mean ε, and the sunlight is AM1.5G. The sphere is far smaller than the wavelength, and a value for a range is a mean over photon energy.", "The lowest plasmon is taken as the first energy at which ε₁ rises through zero with an ε₂ under 2, or under 5 if that zero is sharp."], "values": {"unscreened_plasma_energy_of_free_electrons_eV": 2.74, "least_unscreened_plasma_energy_over_polarisations_eV": 2.3, "polarisation_of_plasmon_and_onset": "across c", "lowest_plasmon_eV": null, "interband_onset_eV": null, "reflectance_percent": {"450 nm": 61, "550 nm": 65, "633 nm": 65, "650 nm": 65}, "permittivity_at_633_nm": {"ε1": -8.2, "ε2": 26}, "interband_ε2": {"0.5 eV": 73, "0.75 eV": 56, "1 eV": 65, "1.25 eV": 62, "1.5 eV": 41, "2 eV": 26, "3 eV": 12, "5 eV": 6.0}, "plasmonic_quality_−ε1/ε2_at_633_nm": 0.31, "colour_CIELAB": {"L*": 84, "a*": -1, "b*": 2, "C*": 3}, "sunlight_absorbed_by_an_opaque_piece_percent": 34, "daylight_through_a_10_nm_film_percent": 18, "width_of_hyperbolic_range_eV": 0.0, "absorption_of_a_small_sphere_in_water_um2_per_um3": {"400 to 700 nm": 14, "700 to 1350 nm": 3.1}, "mean_interband_ε2_from_800_to_2500_nm": 60}, "structure": {"cell": {"a": 4.002, "c": 11.98}, "sites": [["Pd", "1a", 0, 0, 0], ["Pd", "2e", 0, 0.5, 0.5], ["Pd", "2g", 0, 0, 0.3369], ["Pd", "4i", 0, 0.5, 0.1675], ["Au", "1c", 0.5, 0.5, 0], ["Sb", "2h", 0.5, 0.5, 0.3239]], "relaxed_in": "r²SCAN", "starting_structure": "a calculated one from the Alexandria database"}, "ground_state": {"method": "r²SCAN", "program": "dft", "energy_above_hull_meV_per_atom": 18, "magnetic_order": "none"}, "notes_on_the_results": {"notes": ["The free electrons' plasma energy is 2.74 eV (2.9 across c and 2.3 along c). The plasmon is given for light polarised across c, where the crystal conducts best. That polarisation's ε₁ first rises through zero at 0.33 eV, but with an ε₂ of 90 that is too damped to count as a plasmon. That polarisation has no plasmon up to 24 eV.", "For light polarised across c, the ε₂ of the transitions between bands is already over 1 at 0.3 eV, the lowest energy that is looked at, so no onset is given.", "At 633 nm, depending on the polarisation, it reflects 63% across c and 68% along c, a contrast of 5 points.", "The absorption of a small sphere of it in water has no strong, clear peak between 0.5 and 5 eV, but rises to 76 μm² per μm³ by 5 eV. The sphere's plasmon needs ε₁ near −3.5 and a small ε₂.", "From 6.70 eV to 7.13 eV, ε₁ is negative for one polarisation and positive for another. But to count as hyperbolic it has to be larger in size than ε₂ in both, and no such range is 0.05 eV wide. Within that stretch it comes nearest at 7.00 eV, where ε is 0.23 + 3.9i across c and −0.20 + 3.3i along c."]}, "run_times": {"this_property": ["r²SCAN single point with independent-particle optics (12 atoms, 324 k-points, 162-point k-mesh for the optics, 209 bands, k·p interpolation between the k-points): 3.0 min on 4 vCPUs (AMD EPYC)."]}}